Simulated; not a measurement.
{"material": "amorphous SiO₂/largely crystalline HfO₂ with an oxide layer of 75% Yb and 25% Ta", "family": "dipole layers between amorphous silica and largely crystalline hafnia", "design": {"dopant": "Yb", "codopant": "Ta", "share": 25}, "added_cations_1e14_per_cm2": {"Ta": 1.81, "Yb": 5.44}, "method": "Learned potentials made this structure. NEP89 quenched the two films, and PET-MAD relaxed them, and then, with every mass set to 25 u, melted the middle of the stack at 5000 K, held it at 3200 K for 4.5 ps, cooled it to 1400 K in 9 ps and then to 100 K, and relaxed it. r²SCAN in VASP at 420 eV (PAW, Γ point, dipole correction) then relaxed it for up to 12 steps, towards 0.12 eV/Å. Atoms tagged 0 stayed where the potentials put them, and those tagged 2 moved as one body. A threshold shift is the vacuum step of a blank, which is the same stack with a layer of HfO₂, less this stack's. The learned potential is poor for open 4f shells, so it melted Lu in place of Yb, and only the DFT relaxation tells the two apart. There Yb is trivalent, with its 4f electrons held in the core, so their levels are left out of the gap. Our DFT code has no PAW file of Eu, Gd or Yb with 4f in the core, so VASP calculated these cells. The undoped ones are our DFT code's.", "check_against_measurements": "This method missed its check: for six elements, differences between mean shifts were 0.32 V off, where 0.25 was allowed and predicting no change gives 0.44. That supports a large change's direction, and not its size. The other quantities are unchecked. No measured shift was compared for Yb.", "limits": "There is no silicon channel, gate metal or fixed charge, and the layer was put at the interface by hand. The potentials have no explicit long-range electrostatics. PET-MAD's energies favour large dipoles more than r²SCAN's do, so it probably exaggerates differences between layers. The slab's free faces can set its gap. The melt's height is fixed by an assumed volume for each oxide, which the added thickness mostly repeats.", "note": "This is one small glass. Its step scatters from glass to glass by 0.6 to 1.2 V, depending on the layer, so only the mean of many is a prediction. A state's shares are of its weight inside VASP's PAW spheres, and another division would give other shares.", "zero_of_the_shifts": "The blank only adds HfO₂ to HfO₂, which should shift nothing, yet its vacuum step lies 0.26 ± 0.05 V from that of the stack with no layer, for an unknown cause. So the zero of these shifts is unsure by about that much, and those from the blank were mostly more negative than the measured ones.", "threshold_shift_of_all_cells_V": {"mean": 0.003, "standard_error": 0.075, "cells": 128, "mean_from_the_stack_with_no_layer": 0.268}, "r2SCAN": {"vacuum_step_hafnia_less_silica_eV": -1.924, "slab_gap_eV": 3.997, "highest_filled_state_shares": {"O": 0.97, "Si": 0.02, "Hf": 0.0, "Yb": 0.01, "Ta": 0.0}, "lowest_empty_state_shares": {"O": 0.14, "Si": 0.0, "Hf": 0.86, "Yb": 0.0, "Ta": 0.0}, "threshold_shift_V": 0.555, "largest_force_left_eV_per_angstrom": 0.394, "dopants": {"Ta": {"effective_coordination_number": 4.27, "oxygen_bond_angstrom": 1.898, "share_of_its_oxygens_on_Si": 0.33, "share_of_its_oxygens_on_Hf": 0.44}, "Yb": {"effective_coordination_number": 5.23, "oxygen_bond_angstrom": 2.215, "share_of_its_oxygens_on_Si": 0.67, "share_of_its_oxygens_on_Hf": 0.38}}, "Si_O_Si_bridges": 41, "oxygens_on_one_Si": 15, "O_O_bonds": 0}, "structure_from_the_learned_potentials": {"cell_angstrom": [10.5, 10.5, 29.0], "elements": "O O Si O O O O Si Si O O Si O O O Si O O Si Si Si O O Si O O O Si O O Si Si O O O O O Si Si O O O Si Si O O Si O O Si O O O O O O O O O Si O Si Si O O O O Si Si O O Si Hf O O O Hf Hf O O O Hf O Hf O Hf Hf O O Hf Hf O O O O Hf O O O O Hf Hf O Hf Hf O O O O O O O O O Hf Hf Hf Hf O O O O O Hf O O Hf O O O O Hf O O O Hf Hf O O O Hf O O O O Yb O O O O Yb Ta O O O O O Yb O O Ta O Yb O Yb Yb", "tags": "1000101110101100011011011111001100111011010100010001010111100101000010001122121211112122222221222112121221121122111212221221111111121222112212211111111111111111111111", "positions_angstrom": [[1.999, 3.779, 11.349], [0.514, 7.755, 8.034], [7.578, 5.099, 6.073], [5.448, 2.96, 7.427], [1.191, 1.621, 12.99], [6.96, 9.418, 5.856], [6.3, 3.579, 14.319], [8.835, 1.703, 11.614], [2.952, 0.358, 9.637], [1.35, 4.02, 5.488], [9.876, 6.383, 12.306], [0.034, 3.964, 6.473], [1.684, 1.201, 10.439], [3.512, 10.011, 10.886], [3.249, 5.728, 5.719], [6.077, 6.374, 8.326], [7.47, 6.648, 5.499], [9.662, 6.264, 9.572], [1.199, 2.392, 11.548], [3.808, 7.034, 6.483], [5.089, 5.02, 10.652], [7.781, 1.811, 10.373], [5.039, 7.69, 5.654], [4.787, 0.318, 16.092], [9.86, 7.196, 14.938], [7.64, 9.777, 10.207], [8.086, 7.744, 11.228], [2.998, 5.919, 14.14], [6.71, 7.757, 7.76], [0.316, 5.029, 7.664], [7.873, 0.55, 9.306], [5.055, 3.677, 13.264], [4.504, 6.445, 7.857], [2.979, 3.756, 7.56], [10.122, 2.616, 11.225], [3.862, 4.556, 13.898], [8.273, 2.062, 13.083], [4.164, 3.02, 8.384], [9.582, 7.188, 10.897], [8.715, 8.67, 13.353], [4.05, 3.232, 5.236], [1.652, 5.944, 9.869], [5.555, 2.891, 5.82], [9.015, 7.048, 13.513], [9.461, 0.794, 8.667], [3.743, 1.508, 8.792], [9.966, 0.881, 7.137], [0.186, 8.354, 10.806], [0.534, 10.145, 6.825], [2.902, 4.169, 5.968], [2.411, 9.718, 8.564], [6.084, 6.042, 9.895], [6.595, 4.036, 5.308], [5.745, 4.392, 11.966], [0.008, 2.388, 6.86], [4.746, 2.127, 13.008], [9.265, 0.097, 11.84], [3.799, 5.855, 11.141], [1.968, 5.964, 12.836], [0.559, 6.25, 8.675], [9.084, 4.483, 5.907], [7.952, 9.315, 11.818], [1.488, 8.949, 7.478], [4.572, 3.834, 9.696], [8.576, 0.774, 6.327], [6.12, 1.372, 5.645], [6.996, 5.216, 7.608], [7.029, 0.372, 6.582], [2.244, 5.408, 11.31], [2.605, 8.134, 6.592], [6.599, 0.377, 8.206], [6.583, 7.89, 6.135], [1.877, 5.39, 17.98], [2.594, 7.347, 18.155], [6.61, 5.601, 23.756], [1.691, 0.353, 21.95], [4.318, 3.906, 19.598], [2.802, 9.1, 22.232], [8.341, 5.639, 20.103], [9.468, 3.851, 21.752], [1.136, 2.074, 16.004], [1.64, 9.279, 18.387], [8.349, 0.418, 17.977], [9.64, 4.021, 19.592], [4.168, 2.103, 23.72], [9.546, 0.296, 19.628], [0.216, 0.35, 23.337], [4.221, 0.354, 21.756], [9.416, 2.102, 23.712], [2.805, 2.103, 22.241], [8.052, 5.6, 22.228], [9.415, 5.606, 23.708], [6.611, 9.096, 23.757], [9.66, 4.287, 14.626], [1.359, 2.101, 23.764], [5.466, 0.347, 23.341], [4.218, 3.85, 21.757], [0.255, 9.02, 19.912], [2.186, 9.242, 16.354], [6.937, 3.848, 21.949], [4.268, 7.243, 19.552], [5.465, 7.348, 23.334], [8.323, 3.923, 18.19], [5.466, 3.849, 23.342], [8.054, 2.1, 22.234], [7.263, 5.422, 16.43], [2.903, 5.478, 19.897], [1.688, 3.851, 21.951], [7.744, 9.066, 16.182], [5.506, 8.871, 19.585], [9.466, 7.35, 21.745], [6.938, 0.349, 21.947], [0.16, 5.951, 18.958], [5.504, 5.611, 19.991], [2.07, 2.044, 17.709], [0.213, 3.851, 23.34], [6.93, 9.358, 18.132], [2.802, 5.602, 22.234], [1.358, 5.603, 23.758], [9.47, 0.354, 21.749], [7.763, 7.433, 18.351], [4.216, 7.348, 21.75], [6.611, 2.097, 23.76], [4.398, 0.161, 19.715], [5.876, 3.557, 18.39], [8.743, 2.145, 20.067], [7.254, 2.172, 17.645], [0.632, 0.711, 18.5], [4.557, 10.245, 14.556], [3.01, 9.008, 20.106], [3.013, 0.286, 18.355], [0.213, 7.35, 23.332], [8.194, 9.249, 20.028], [1.685, 7.351, 21.94], [4.168, 9.098, 23.707], [8.052, 9.099, 22.226], [6.863, 5.559, 18.407], [3.434, 2.121, 20.078], [6.936, 7.35, 21.939], [1.36, 9.097, 23.757], [9.432, 7.492, 19.523], [9.417, 9.101, 23.702], [4.166, 5.603, 23.712], [8.178, 2.632, 15.891], [7.733, 6.095, 13.803], [2.078, 0.32, 14.881], [5.12, 6.735, 17.758], [3.545, 1.337, 16.247], [6.546, 9.846, 12.564], [0.802, 3.559, 18.535], [6.421, 1.184, 13.846], [9.519, 8.861, 15.795], [2.466, 5.94, 15.731], [5.074, 9.477, 16.988], [10.287, 10.414, 15.067], [10.233, 8.498, 17.522], [6.157, 1.185, 16.061], [3.78, 7.76, 16.253], [2.239, 9.418, 13.282], [3.963, 7.267, 14.092], [7.856, 4.552, 14.943], [6.014, 0.811, 18.771], [0.957, 9.946, 11.775], [3.187, 3.848, 17.861], [4.259, 9.099, 12.756], [9.942, 2.206, 14.751]]}, "structure_after_r2SCAN": {"cell_angstrom": [10.5, 10.5, 29.0], "elements": "O O Si O O O O Si Si O O Si O O O Si O O Si Si Si O O Si O O O Si O O Si Si O O O O O Si Si O O O Si Si O O Si O O Si O O O O O O O O O Si O Si Si O O O O Si Si O O Si Hf O O O Hf Hf O O O Hf O Hf O Hf Hf O O Hf Hf O O O O Hf O O O O Hf Hf O Hf Hf O O O O O O O O O Hf Hf Hf Hf O O O O O Hf O O Hf O O O O Hf O O O Hf Hf O O O Hf O O O O Yb O O O O Yb Ta O O O O O Yb O O Ta O Yb O Yb Yb", "tags": "1000101110101100011011011111001100111011010100010001010111100101000010001122121211112122222221222112121221121122111212221221111111121222112212211111111111111111111111", "positions_angstrom": [[2.102, 3.732, 11.239], [0.514, 7.755, 8.034], [7.578, 5.099, 6.073], [5.448, 2.96, 7.427], [1.231, 1.72, 12.915], [6.96, 9.418, 5.856], [6.373, 3.599, 14.27], [8.871, 1.891, 11.468], [3.072, 0.276, 9.63], [1.35, 4.02, 5.488], [10.051, 6.446, 12.118], [0.034, 3.964, 6.473], [1.828, 1.016, 10.537], [4.002, 9.988, 10.658], [3.249, 5.728, 5.719], [6.077, 6.374, 8.326], [7.47, 6.648, 5.499], [9.622, 6.321, 9.496], [1.307, 2.335, 11.404], [3.808, 7.034, 6.483], [5.104, 5.026, 10.633], [7.769, 1.893, 10.271], [5.039, 7.69, 5.654], [5.078, 0.39, 15.946], [10.089, 7.221, 14.768], [7.73, 9.797, 10.158], [8.081, 7.769, 11.251], [3.108, 5.927, 14.023], [6.71, 7.757, 7.76], [0.316, 5.029, 7.664], [7.883, 0.585, 9.259], [5.108, 3.652, 13.248], [4.504, 6.445, 7.857], [2.979, 3.756, 7.56], [10.251, 2.592, 10.991], [3.892, 4.503, 13.872], [8.378, 2.432, 12.906], [4.164, 3.02, 8.384], [9.578, 7.292, 10.775], [9.064, 8.738, 13.191], [4.05, 3.232, 5.236], [1.614, 5.956, 9.887], [5.555, 2.891, 5.82], [9.22, 7.059, 13.362], [9.461, 0.794, 8.667], [3.743, 1.508, 8.792], [9.966, 0.881, 7.137], [0.079, 8.558, 10.708], [0.534, 10.145, 6.825], [2.902, 4.169, 5.968], [2.411, 9.718, 8.564], [6.105, 6.056, 9.898], [6.595, 4.036, 5.308], [5.754, 4.389, 11.946], [0.008, 2.388, 6.86], [4.834, 2.084, 13.012], [9.159, 0.293, 11.867], [3.806, 5.864, 11.094], [1.997, 5.898, 12.806], [0.559, 6.25, 8.675], [9.084, 4.483, 5.907], [8.031, 9.384, 11.743], [1.488, 8.949, 7.478], [4.593, 3.845, 9.68], [8.576, 0.774, 6.327], [6.12, 1.372, 5.645], [6.996, 5.216, 7.608], [7.029, 0.372, 6.582], [2.266, 5.373, 11.266], [2.605, 8.134, 6.592], [6.599, 0.377, 8.206], [6.583, 7.89, 6.135], [2.239, 5.543, 17.728], [2.98, 7.509, 17.871], [7.031, 5.735, 23.398], [2.112, 0.487, 21.592], [4.698, 4.048, 19.266], [3.223, 9.234, 21.874], [8.719, 5.765, 19.765], [9.888, 3.986, 21.394], [1.459, 2.148, 15.789], [2.011, 9.421, 18.098], [8.732, 0.51, 17.648], [10.006, 4.168, 19.25], [4.588, 2.237, 23.362], [9.917, 0.426, 19.29], [0.636, 0.484, 22.979], [4.642, 0.488, 21.398], [9.837, 2.237, 23.353], [3.226, 2.237, 21.883], [8.472, 5.734, 21.87], [9.835, 5.74, 23.349], [7.032, 9.23, 23.398], [9.901, 4.377, 14.352], [1.779, 2.235, 23.406], [5.887, 0.481, 22.983], [4.639, 3.984, 21.399], [0.621, 9.148, 19.586], [2.502, 9.404, 16.093], [7.358, 3.982, 21.591], [4.666, 7.385, 19.223], [5.886, 7.482, 22.976], [8.714, 4.044, 17.85], [5.886, 3.983, 22.984], [8.474, 2.234, 21.876], [7.56, 5.463, 16.124], [3.307, 5.638, 19.613], [2.109, 3.985, 21.593], [8.039, 9.18, 15.897], [5.918, 8.986, 19.342], [9.886, 7.484, 21.387], [7.359, 0.483, 21.589], [0.508, 6.082, 18.64], [5.889, 5.748, 19.64], [2.444, 2.194, 17.473], [0.634, 3.985, 22.982], [7.301, 9.466, 17.871], [3.222, 5.737, 21.876], [1.778, 5.737, 23.4], [9.89, 0.489, 21.391], [8.133, 7.545, 18.031], [4.637, 7.482, 21.392], [7.031, 2.231, 23.402], [4.788, 0.261, 19.381], [6.26, 3.665, 18.103], [9.076, 2.272, 19.706], [7.627, 2.273, 17.42], [0.998, 0.86, 18.22], [4.767, 10.17, 14.49], [3.412, 9.139, 19.779], [3.345, 0.432, 18.096], [0.634, 7.484, 22.974], [8.581, 9.369, 19.694], [2.105, 7.485, 21.582], [4.589, 9.233, 23.349], [8.472, 9.234, 21.868], [7.235, 5.681, 18.08], [3.811, 2.261, 19.743], [7.356, 7.484, 21.581], [1.78, 9.232, 23.398], [9.808, 7.619, 19.185], [9.838, 9.235, 23.344], [4.587, 5.737, 23.354], [8.442, 2.668, 15.614], [7.903, 6.154, 13.587], [2.491, 0.504, 14.625], [5.497, 6.881, 17.424], [3.912, 1.506, 16.039], [6.698, 9.882, 12.576], [1.196, 3.704, 18.277], [6.665, 1.291, 13.719], [9.816, 8.956, 15.513], [2.626, 6.048, 15.614], [5.337, 9.602, 16.92], [10.631, 10.444, 14.64], [10.562, 8.639, 17.232], [6.489, 1.182, 15.885], [4.107, 7.935, 15.969], [2.518, 9.588, 13.028], [4.091, 7.246, 13.877], [8.062, 4.534, 14.644], [6.435, 0.936, 18.548], [0.652, 9.893, 12.165], [3.557, 4.005, 17.575], [4.478, 9.126, 12.517], [10.282, 2.344, 14.554]]}, "run_times": ["melt and quench of 2 cells with the learned potential PET-MAD, 64 runs (166 atoms): 2,061 to 5,567 s each on 4 vCPUs (AMD EPYC, Intel Xeon).", "r²SCAN relaxation in VASP, 128 runs (166 atoms): 935 to 7,889 s each on 16 vCPUs (AMD EPYC, Intel Xeon).", "HSE06 single point in VASP, 4 runs (166 atoms): 1,552 to 1,945 s each on 16 vCPUs (AMD EPYC)."]}